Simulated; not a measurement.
{"formula": "In2O3", "space_group": "Pbca", "property": "band gap", "method": {"name": "HSE06, without phonons or spin–orbit coupling, but for the values that name the coupling", "program": "dft", "known_error": "In our tests on 31 oxides and halides of Zn, Cd, Ga, In, Ge, Sn or Sb, HSE06's gap was nearly always narrower than the measured one, by 0.55 eV on average."}, "notes": ["The remaining notes are on the crystal's structure and ground state.", "A real form can lie above another if it is made at high pressure or temperature. DFT can also misrank two forms, as r²SCAN puts rutile above anatase, and hcp Co above bcc."], "caution": "The crystal's structure or ground state is in some doubt; see the notes after the results.", "values": {"band_gap_eV": 2.61, "gap_type": "direct", "valence_top_at": "Γ", "conduction_bottom_at": "Γ", "least_direct_gap_eV": 2.61, "band_gap_with_spin_orbit_eV": 2.61}, "measured": ["Measured on In2O3 (cubic bixbyite, Ia-3): band gap 2.7 eV (single crystal, photoemission).", "Measured on In2O3 (bixbyite): band gap 2.9 eV (direct, dipole-forbidden).", "Measured on In2O3 (Ia-3): band gap 2.8 eV (indirect).", "Measured on In2O3 (cubic, Ia-3): band gap 2.8 eV (direct).", "Measured on In2O3 (Ia-3): optical gap 3.7 eV."], "structure": {"cell": {"a": 5.515, "b": 5.701, "c": 15.948}, "sites": [["In", "8c", 0.0001, 0.2026, 0.0707], ["In", "8c", 0.0025, 0.2432, 0.8182], ["O", "8c", 0.141, 0.1218, 0.2018], ["O", "8c", 0.1468, 0.6588, 0.5523], ["O", "8c", 0.2058, 0.5246, 0.8753]], "relaxed_in": "r²SCAN", "starting_structure": "a calculated one from the Materials Project"}, "ground_state": {"method": "r²SCAN", "program": "dft", "energy_above_hull_meV_per_atom": 32, "band_gap_eV": 1.7, "magnetic_order": "none"}, "notes_on_the_results": {"notes": ["Spin–orbit coupling doesn't change the gap in r²SCAN on this structure, and so is taken not to change HSE06's.", "The remaining notes are on the crystal's structure and ground state.", "The crystal lies 32 meV per atom above another structure of this formula, a measured one (COD 2310009) in space group Ia-3."]}, "run_times": {"this_property": ["HSE06 single point with band energies (40 atoms, 18 k-points, bands at 8 k-points): 96 s on 16 vCPUs (AMD EPYC).", "r²SCAN+SOC single point with band energies (40 atoms, 18 k-points, with a search for the band edges over many further k-points): 48 s on 16 vCPUs (AMD EPYC).", "Together these used 38 vCPU-minutes.", "Of these, the runs added for a study of the band edges with spin–orbit coupling (methods run: r²SCAN+SOC) used 13 vCPU-minutes.", "A calculation may also rest on runs that weren't added for it."]}}